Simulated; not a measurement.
{"formula": "Na2CdSe2", "space_group": "P3m1", "property": "Bader charges", "method": {"name": "r²SCAN+rVV10, with Bader's analysis of the density", "program": "our DFT code", "known_error": "In our tests on over 100 crystals, our DFT code's and VASP's mean charges of an element differed by 0.01 e in the median, and by about 0.3 e at most, in perchlorates, where our DFT code's match a calculation with all the electrons."}, "notes": ["Sites are numbered by element in the order of the structure's list, and are given only where an element's atoms differ by 0.05 e or more.", "A Bader charge is not an oxidation state: in a salt it's usually smaller, and in an alloy it also counts how the atoms share the space.", "Our own script averages the atoms' charges, and gives any maximum of the density on a bond between two like atoms of a non-metal or metalloid to those atoms."], "caution": "The crystal's structure or ground state is in some doubt; see the notes after the results.", "structure": {"cell": {"a": 4.51, "c": 6.975}, "sites": [["Na", "1a", 0, 0, 0], ["Na", "1b", "1/3", "2/3", 0.3183], ["Cd", "1c", "2/3", "1/3", 0.72], ["Se", "1a", 0, 0, 0.5828], ["Se", "1c", "2/3", "1/3", 0.102]], "relaxed_in": "r²SCAN+rVV10", "starting_structure": "a calculated one, made by putting other elements into a structure from the Materials Project or the Crystallography Open Database and relaxing it with the learned potential PET-OMat"}, "values": {"mean_charges_e": {"Na": 0.84, "Cd": 0.72, "Se": -1.2}, "charges_of_unlike_sites_e": {"Se1": -1.07, "Se2": -1.32}, "mean_basin_volumes_Å3": {"Na": 9.5, "Cd": 23.4, "Se": 40.3}}, "ground_state": {"method": "r²SCAN+rVV10", "program": "our DFT code", "energy_above_hull_meV_per_atom": 32, "magnetic_order": "none"}, "notes_on_the_results": {"notes": ["The remaining notes are on the crystal's structure and ground state.", "At its size, the gap in r²SCAN+rVV10 is typically 20 to 40% too narrow, by our tests, and can be under half the real one."]}, "run_times": {"this_property": ["Our DFT code, r²SCAN+rVV10 single point with Bader charges (5 atoms, 384 k-points): 21 s on 4 vCPUs (Intel Xeon)."]}}